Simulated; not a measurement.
{"fragment": "CH2CHCH", "formula": "C3H4", "covered_by": "Si*, 16 in the cell, or 15.3 a nm²", "face": "δ-Ni₂Si(100)", "about": "Part of a network of reactions for the thermal atomic layer deposition of Ni2Si on itself. The slab was cut from the crystal at rev-vdW-DF2's lattice (a = 5.016, b = 3.715, c = 7.040 Å), and is 6.9 Å thick, with its lowest 44% of atoms held and Ni outermost. In rev-vdW-DF2 it had the lowest surface energy, by only 1 to 3%, of 57 endings of 9 low-index faces that aren't polar, each in its smallest cell, at chemical potentials midway between those of the film's equilibria with its two neighbouring solids. In rev-vdW-DF2's tests of this slab with Cl, CO and an adatom, a finer k-mesh than the energies' moved an energy of adsorption by up to 0.007 eV (0.5%), a wider cell (where the site was the same) by 0.009 eV (0.7%), and more held layers by 0.07 eV (5.0%), where the percentages are of those energies' mean size. The film is taken to be this form of the crystal, though it may grow in another, or be amorphous.", "method": "Plane-wave PAW DFT in our DFT code. rev-vdW-DF2 made the structures and vibrations, from starts that learned potentials proposed, and r²SCAN+rVV10, optB88-vdW and RPBE are single points on those structures. optB88-vdW is close kin to rev-vdW-DF2, so their agreement shows little. RPBE has no dispersion, so it binds large fragments too weakly, to the slab and to each other. A star marks what is adsorbed. Energies are electronic, with no zero-point energy unless they say so. PET-MAD ran with D3 dispersion. The slab is Ni48Si24, with its lowest 32 atoms held, in a cell of 1.05 nm² by 25 Å, with a dipole correction. Its k-mesh is 2×2 shifted for structures and 3×3 for energies, which are extrapolated from a Gaussian smearing of 0.2 eV. Each energy had a search for lower electronic states. rev-vdW-DF2's also tested for a magnet, and the other methods have spin only where it found one. In a bond or a structure the slab's atoms are marked (s) and the layer's (l), and z is from the slab's highest atom under the layer alone. Atoms count as bonded within 1.22 times the sum of their covalent radii plus 0.1 Å, and hollows of different stacking aren't told apart. Wavenumbers are with the slab held still, so by the reduced mass the stretch of a bond to one of its atoms is too low, by up to about half where that atom is much the lighter. The layer is held still too, so the stretch of a heavy atom's bond to one of its light atoms can be several times too low. The layer serves as the surface. Its atoms stay near their places in the lowest arrangement found in which all touch the slab, and none of the slab's moves by over about 1.8 Å. Each energy is taken against that layer alone. Whatever the equation names is added to the whole layer. Whether such a layer would form, or last at a process's temperature, isn't tested here.", "the_layer_alone_in_rev-vdW-DF2": {"copies_by_their_bonds": {"Si to 3 Ni and 2 Si": 5, "Si to 1 Ni": 4, "Si to 2 Ni": 3, "Si to 2 Ni and 1 Si": 2, "Si to 3 Ni and 3 Si": 1, "Si to 3 Ni": 1}, "contacts_of_bonding_length_between_copies": {"Si–Si": 23}}, "known_errors": ["Against 9 binding energies of H, O and small molecules on Ru, Rh and Ir, derived from measurements, the mean absolute error was 0.33 eV (29% of the mean size) in rev-vdW-DF2, 0.49 (43%) in r²SCAN+rVV10, 0.33 (29%) in optB88-vdW and 0.29 (25%) in RPBE. In rev-vdW-DF2, all of them were too strong. RPBE's error is mostly that of NH₃ and two alkanes, which it binds too weakly or not at all. In rev-vdW-DF2, 7 differences between them of over 0.2 eV (0.61 on average) were 25% off, and 100% had the right sign. So rev-vdW-DF2 missed our pass mark (0.2 eV and 25%, with differences under 50% off and 85% right in sign). Trends between faces are barely tested. No measured case had a halogen, a precursor or a large ligand, or was on Mo or a compound.", "That check is of clean faces. Among spectators only two values were checked, water's binding among O on Ru and CO's barrier to burning among O on Rh (with 0.44 of a layer, against the measured 0.5), and the mean absolute error was 0.18 eV (20% of the mean size) in rev-vdW-DF2, 0.33 (37%) in r²SCAN+rVV10, 0.18 (21%) in optB88-vdW and 0.27 (30%) in RPBE. These are too few for a pass.", "A lower arrangement may exist. A fragment that is no step's reactant has seldom had such a start.", "Of 161 random states and tops on covered faces, a search twice as long from another seed found one lower by over 0.1 eV for 29 (18%), by 1.12 eV at most, and only a higher one for 25. It found one for 1 of the 2 that had none.", "In 14 random cases with no spin in the narrower cells, VASP's r²SCAN+rVV10 gave the saddles' heights over their two ends within 0.008 eV of this program's on average (1.0% of their mean size), and 0.04 eV at worst."], "search": "The learned potential PET-MAD relaxed 112 starts, and then 64 changes to the lowest. Another learned potential relaxed the lowest again, with more starts. DFT relaxed 5 of the proposed structures.", "reaction": "3 CH4(g) → CH2CHCH* + 4 H2(g)", "its_energy_eV": {"covered": {"rev-vdW-DF2": 2.34, "r²SCAN+rVV10": 2.57, "optB88-vdW": 2.31, "RPBE": 3.4, "range": "1.09 eV, 41% of their mean size (0.26 eV without RPBE)", "signs": "agree"}, "clean": {"rev-vdW-DF2": 2.85, "r²SCAN+rVV10": 3.05, "optB88-vdW": 2.86, "RPBE": 3.85}}, "rise_from_the_clean_face_eV": {"rev-vdW-DF2": -0.5, "r²SCAN+rVV10": -0.48, "optB88-vdW": -0.55, "RPBE": -0.45, "range": "0.10 eV, 20% of their mean size (0.07 eV without RPBE)", "signs": "agree"}, "in_rev-vdW-DF2": {"bonded": "C to 2 Si; C to 1 Si (×2)", "bonded_on_the_clean_face": "C to 1 Ni and 1 Si; C to 1 Ni (×2)", "bonds_to_the_slab_Å": {"C1–Si(l)": [1.93, 1.94], "C3–Si(l)": [1.91], "C5–Si(l)": [1.96]}, "own_bonds_Å": {"C1–H2": 1.11, "C1–C3": 1.55, "C3–H4": 1.1, "C3–C5": 1.56, "C5–H6": 1.1, "C5–H7": 1.1}, "bader_charge_e": -2.36, "bader_charges_e": {"C1": -1.26, "H2": 0.03, "C3": -0.58, "H4": 0.02, "C5": -0.62, "H6": 0.03, "H7": 0.02}, "work_function_eV": {"the_layer_alone": 4.84, "with_it": 4.41}, "structure_Å": "C1 0.00 0.00 2.41; H2 0.20 0.83 3.12; C3 0.61 -1.32 2.96; H4 1.43 -1.03 3.64; C5 -0.28 -2.40 3.62; H6 -1.19 -2.00 4.11; H7 0.30 -2.93 4.40; Si(l) -1.79 0.35 1.78; Si(l) 0.77 0.59 0.73; Si(l) 1.25 -2.39 1.51; Si(l) -0.87 -3.71 2.29"}, "doubts": ["Some of these results are doubtful; see the notes after them."], "notes_on_the_results": {"doubts": ["CH2CHCH* moves an atom of the slab or the layer by 1.24 Å, so it doesn't simply lie on the face as that was cut."]}, "run_times": ["a search for a fragment's layers with the learned potential PET-MAD (97 atoms): 3,870 s on 16 vCPUs (AMD EPYC).", "anneals by molecular dynamics, and relaxations with a learned potential, and not DFT (88 atoms): 92 s on one shared H100.", "relaxations with a learned potential, and not DFT, 2 runs (88 to 95 atoms): 1 to 23 s each on one shared H100.", "rev-vdW-DF2 relaxation of a slab in our DFT code, 10 runs (88 to 95 atoms): 44 to 196 s each on 16 vCPUs (AMD EPYC, Intel Xeon).", "rev-vdW-DF2 single point on a slab in our DFT code, with a search for lower electronic states, 4 runs (88 to 95 atoms): 24 to 1,283 s each on 16 vCPUs (AMD EPYC, Intel Xeon).", "a search for a fragment's poses with the learned potential PET-MAD (95 atoms): 728 s on 16 vCPUs (AMD EPYC).", "r²SCAN+rVV10 single point on a slab in our DFT code, with a search for lower electronic states, 2 runs (88 to 95 atoms): 180 to 219 s each on 16 vCPUs (AMD EPYC, Intel Xeon).", "optB88-vdW single point on a slab in our DFT code, with a search for lower electronic states, 2 runs (88 to 95 atoms): 46 to 60 s each on 16 vCPUs (AMD EPYC, Intel Xeon).", "RPBE single point on a slab in our DFT code, with a search for lower electronic states, 2 runs (88 to 95 atoms): 42 to 103 s each on 16 vCPUs (AMD EPYC, Intel Xeon).", "rev-vdW-DF2 force constants of an adsorbate by finite differences in our DFT code, 2 runs (95 atoms): 593 to 877 s each on 16 vCPUs (Intel Xeon)."]}